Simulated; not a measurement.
{"formula": "ZnIn2SnAs4", "space_group": "I-42m", "property": "spin–orbit splittings at the band edges", "method": {"name": "r²SCAN with spin–orbit coupling", "program": "dft", "known_error": "In our tests on 11 semiconductors with no atom heavier than tellurium, r²SCAN's split-off energies were typically 5% under the measured ones (in Carrier and Wei, arXiv:cond-mat/0403409), while its gaps are usually too narrow, and its spin splittings have had only one test against measurement (Sakano et al., arXiv:1205.3005)."}, "notes": ["The bands, and so the gap, were made self-consistent with spin–orbit coupling, with no atom moved.", "The remaining notes are on the crystal's structure and ground state.", "The ground state's two gaps alone don't show whether spin–orbit coupling has inverted the bands.", "With spin–orbit coupling a gap in r²SCAN+rVV10 is usually too narrow, unless the bands are inverted, so it needn't be nearer the real one than the gap without."], "caution": "Some of these results are doubtful; see the notes after them.", "structure": {"cell": {"a": 5.958, "c": 11.958}, "sites": [["Zn", "2a", 0, 0, 0], ["In", "4d", 0, 0.5, 0.25], ["Sn", "2b", 0, 0, 0.5], ["As", "8i", 0.2389, 0.2389, 0.1193]], "relaxed_in": "r²SCAN+rVV10", "starting_structure": "a calculated one from the Materials Project"}, "values": {"r²SCAN_gap_without_the_coupling_eV": 0.23, "r²SCAN_gap_with_the_coupling_eV": 0.13, "valence_top_at": "Γ", "conduction_bottom_at": "Γ", "valence_split_off_energy_eV": 0.32, "valence_spin_splitting_meV": 0, "valence_spin_splitting_coefficient_α_eV_Å": 0.19, "conduction_spin_splitting_meV": 0, "conduction_spin_splitting_coefficient_α_eV_Å": 0.21}, "ground_state": {"method": "r²SCAN+rVV10", "program": "dft", "energy_above_hull_meV_per_atom": 6, "magnetic_order": "none"}, "notes_on_the_results": {"notes": ["In so narrow a gap the coupling may have inverted the bands, which this calculation doesn't check.", "r²SCAN's gap with the coupling, 0.13 eV, is well under HSE06's with spin–orbit coupling, 0.43, which can make the spin splittings many times too large.", "Without the coupling, the valence edge at Γ has three levels within 38 meV. With it, the second pair of levels there lies 26 meV lower than the first, and the third 339 meV lower. That fits one threefold level which the crystal field has split, with a split-off energy of 324 meV, though the levels' orbitals weren't examined.", "Without the coupling, the conduction edge isn't a threefold level that lies clear of the other bands, so it gets no split-off energy.", "Spins at the valence edge: the band's two branches lie within 1 meV of each other. Near Γ they part by 2αk, with a linear coefficient α of 0.19 eV Å across [0 0 1] and next to nothing along it. The two branches carry next to no spin. What they have is about 7% of a full spin, and its share on one axis, 50%, doesn't count.", "Spins at the conduction edge: the band's two branches lie within 1 meV of each other. Near Γ they part by 2αk, with a linear coefficient α of 0.21 eV Å across [0 0 1] and next to nothing along it. The spins turn the opposite way to k as k goes round the point, in Dresselhaus's pattern. Their component along any one axis makes up at most 50% of their squared length, with each direction of k weighted by its splitting squared.", "The remaining notes are on the crystal's structure and ground state.", "In r²SCAN+rVV10, a gap as narrow as this crystal's is often half the real one, or less."]}, "run_times": {"this_property": ["r²SCAN single point, 2 runs (8 atoms): 6 s (75 k-points) and 10 s (200 k-points) on 4 vCPUs (AMD EPYC).", "r²SCAN single point with band energies, 3 runs (8 atoms, 147 k-points): from 10 s (bands at 3 k-points) to 26 s (bands at 70 k-points) on 4 vCPUs (AMD EPYC), summing to 46 s.", "r²SCAN+SOC single point with band energies (8 atoms, 75 k-points, with a search for the band edges): 64 s on 16 vCPUs (AMD EPYC).", "Together these used 21 vCPU-minutes."]}}